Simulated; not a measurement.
{"formula": "Mg6In5Bi", "space_group": "Immm", "property": "plasma frequency and Fermi velocity", "method": {"name": "r²SCAN", "program": "The DFT code and BoltzTraP2 26.3.1", "known_error": "In our tests on 28 metals, its plasma frequencies missed the measured ones by 13% in the median and were mostly too high, most of all in the magnets Fe and FeSn, at 1.7 and 2.6 times the measured."}, "notes": ["BoltzTraP2 interpolated the bands from 6581 irreducible k-points. The sums over the Fermi surface are at 300 K, without spin–orbit coupling. The plasma frequency is Drude's, unscreened. All electrons are taken to have one mean free path λ, which isn't calculated. Correlations that make electrons heavier are left out."], "values": {"plasma_frequency_eV": 7.51, "rms_fermi_velocity_1e5_m_per_s": 11.7, "resistivity_times_mean_free_path_1e-16_ohm_m2": 10.7, "lowest_plasma_frequency_eV": 6.93, "highest_plasma_frequency_eV": 7.96, "resistivity_times_mean_free_path_along_best_axis_1e-16_ohm_m2": 9.7, "resistivity_times_mean_free_path_along_worst_axis_1e-16_ohm_m2": 12.3}, "structure": {"cell": {"a": 4.618, "b": 8.697, "c": 14.021}, "sites": [["Mg", "4g", 0, 0.246, 0], ["Mg", "8l", 0, 0.25, 0.3322], ["In", "2b", 0, 0.5, 0.5], ["In", "4i", 0, 0, 0.1642], ["In", "4j", 0.5, 0, 0.3241], ["Bi", "2c", 0.5, 0.5, 0]], "relaxed_in": "r²SCAN", "starting_structure": "a calculated one from the Alexandria database"}, "ground_state": {"method": "r²SCAN", "program": "dft", "energy_above_hull_meV_per_atom": 52, "magnetic_order": "none"}, "notes_on_the_results": {"notes": ["The plasma frequency is 7.96 eV along c, 7.61 along a and 6.93 along b, with a root mean square of 7.51. On their own k-mesh, these sums have 0.37 states per eV and atom at the Fermi level.", "The resistivity times λ is 9.70 × 10⁻¹⁶ Ω m² along c, 10.5 along a and 12.3 along b, with a harmonic mean of 10.7."]}, "run_times": {"this_property": ["r²SCAN single point with band energies, 14 runs (12 atoms, 144 k-points): from 10 s (bands at 58 k-points) to 78 s (bands at 2,194 k-points) on 16 vCPUs (AMD EPYC), summing to 9.4 min.", "BoltzTraP2, band interpolation and Boltzmann transport, 5 runs (12 atoms, 7 bands): from 14 s (58 irreducible k-points) to 46 s (2,349 irreducible k-points) on 4 vCPUs (AMD EPYC), summing to 2.0 min.", "BoltzTraP2, band interpolation and Boltzmann transport (12 atoms, 7 bands, 6,581 irreducible k-points): 2.2 min on 32 vCPUs (AMD EPYC).", "Together these used 3.9 vCPU-hours."]}}